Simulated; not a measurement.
{"property": "charge levels of a point defect", "host": "rutile GeO₂", "formula": "GeO2", "space_group": "P4_2/mnm", "defect": "an interstitial H", "symbol": "H_i", "method": "The defects' values and the gaps are calculated by DFT, and not measured. The main ones are the hybrid HSE06's, with PBE0's and r²SCAN's beside them where those were obtained. The program is the DFT code, a plane-wave PAW code, at 420 eV, with one mean-value k-point in each supercell. In every functional the cell is held at r²SCAN's lattice, and the host's sites and the distances between them are r²SCAN's. At each charge r²SCAN relaxed many starts in the small cell (sites, bonds made or broken, spins and random moves), and the best of those in the main cell. HSE06 then relaxed the best few at the charges that might be stable, with further starts where a carrier might settle on one atom. PBE0, whose gap is wider, relaxed HSE06's lowest states again. Charged cells have Kumagai and Oba's correction (Phys. Rev. B 89, 195205), by our own code, with the static permittivity. Band edges are the perfect crystal's in the same functional, a hybrid's from a coarse mesh plus r²SCAN's change to a fine one, and they aren't shifted to the measured gap. As a check of the size, r²SCAN's lowest structures were relaxed again in the large cell. There is no spin–orbit coupling, dispersion term or vibrational energy. Each run's spin is collinear and fixed. Open shells with no net spin were tried only on dangling bonds in a covalent crystal, or where some moments had turned over by themselves. Holes on separate anions were mostly tried only with parallel spins, so their net spin is undecided.", "known_error": "Against 60 measured levels of pairs, most of them in Si and none a deep one in an oxide, this method's HSE06 missed by 0.09 eV on average and by at most 0.42, so close levels or spins may be in the wrong order, and 14 of the 60 came out metastable or at or beyond a band's edge. Against 18 measured binding energies HSE06 missed by 0.21 eV on average and by at most 0.74, nearly always binding too strongly. Other functionals' values weren't checked against measurements. Levels in wide-gap oxides and nitrides are probably less sure, since they move with the share of exact exchange. The large cell moved about 95% of r²SCAN's levels and bindings by 0.09 eV or less, though it tends to move a layered host's further. Searching 61 defects again, with three times the random moves, found a lower state in HSE06 for 5 of them, by 0.2 to 0.5 eV, and at 7 of 183 stable charges.", "definitions": "Each charge has the lowest sites, shape and spin that were found for it, so a level may join states on unlike sites. Levels are thermodynamic. Stable charges, structures and unlabelled values are HSE06's. A level at or just beyond an edge is of a localised state, and may lie inside the real gap, above all where HSE06's is too narrow. Another functional's values are for the same charges, from its own valence band, and may lie outside its own gap. They're left out where no such state was obtained in it, or its lowest isn't counted. A state isn't counted if a carrier has over 30% of its weight spread on the far half of the atoms, so shallow, hydrogen-like levels are missing, and such a donor or acceptor shows as charged across the gap. Nor is one in which the host breaks down at an extreme charge, by joining its anions with more holes than the parts bring or by further atoms leaving their sites, though most that have a milder charge's shape do count, as do most pairs with v_O at +2. Such states weren't searched in full. A state's energy is its cell's less the perfect cell's, with its electrons exchanged at the valence band's top and no reservoir for its atoms. Its nearest atoms are in Å from its middle. An atom's moment is the spin in its share of the cell, which can be a neighbour's dangling bond's. A small v is a vacancy.", "notes_with_values_in_HSE06_unless_they_name_another_method": [], "band_gap_eV": {"HSE06": 3.74, "PBE0": 4.47, "r2SCAN": 2.52}, "stable_charges_in_HSE06": [1], "charge_transition_levels": [], "states": [{"method": "HSE06", "charge": 1, "stable_for_fermi_levels_eV": [0.0, 3.74], "net_spin_μB": 0, "structure": "One H lies between the sites, with 1 O at 0.98 Å.", "energy_eV": {"HSE06": -18.145}, "of_which_Kumagai_Oba_correction_eV": 0.152, "nearest_atoms": ["H 0.00 0.00 0.00", "O 0.60 0.78 0.00", "O -0.96 -1.70 0.00", "O -1.52 0.45 -1.43", "O -1.52 0.45 1.43", "Ge 2.21 -0.52 0.00", "O 1.23 -1.29 -1.42", "O 1.23 -1.29 1.42", "Ge -0.21 1.84 -1.50", "Ge -0.21 1.84 1.50", "Ge -2.43 -0.42 0.00"]}], "search": {"charges_tried": [-1, 0, 1], "r2SCAN_relaxations_in_the_small_cell": 168, "r2SCAN_relaxations_in_the_main_cell": 8, "HSE06_relaxations": 1}, "host_crystal": {"lattice": "relaxed in r²SCAN", "primitive_cell_Å": ["0.0000 0.0000 2.8698", "4.4105 0.0000 0.0000", "0.0000 4.4105 0.0000"], "atoms_Å": ["Ge 0.0000 0.0000 0.0000", "Ge 2.2052 2.2052 1.4349", "O 1.3496 1.3496 0.0000", "O 3.0609 3.0609 0.0000", "O 0.8556 3.5549 1.4349", "O 3.5549 0.8556 1.4349"], "static_permittivity_in_r2SCAN_xx_yy_zz": [14.1, 14.1, 10.4], "supercells": {"small": {"atoms": 84, "nearest_image_Å": 9.7}, "main": {"atoms": 144, "nearest_image_Å": 12.3, "matrix": [[3, 0, 2], [-3, 2, 0], [-3, 0, 2]], "k_point": [0.23, -0.23, 0.25]}, "large": {"atoms": 360, "nearest_image_Å": 16.4}}}, "run_times": ["search of many r²SCAN relaxations, four at a time, in the small cell, 3 runs (85 atoms): 490 to 925 s each on 16 vCPUs (AMD EPYC).", "r²SCAN relaxation, in the main cell, 9 runs: 38 to 228 s each on 8 vCPUs (AMD EPYC).", "HSE06 band edges, in the primitive cell (6 atoms): 9 s on 32 vCPUs (AMD EPYC).", "r²SCAN band edges, in the primitive cell, 2 runs (6 atoms): 5 to 11 s each on 32 vCPUs (AMD EPYC).", "HSE06 relaxation, in the main cell, 2 runs: 5 to 6 s each on one H100.", "r²SCAN relaxation, in the large cell, 2 runs: 5 to 7 s each on one H100.", "PBE0 relaxation, in the main cell, 2 runs: 5 to 6 s each on one H100.", "PBE0 band edges, in the primitive cell (6 atoms): 12 s on 32 vCPUs (AMD EPYC)."]}